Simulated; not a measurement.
{"fragment": "Br", "formula": "Br", "covered_by": "Br*, 10 in the cell, or 8.6 a nm²", "face": "Al₃Sc(111)", "about": "Part of a network of reactions for the thermal atomic layer deposition of Al3Sc on itself. The slab was cut from the crystal at rev-vdW-DF2's lattice (a = 4.094 Å), and is 7.3 Å thick, with its lowest 50% of atoms held and Al and Sc outermost. In rev-vdW-DF2 it had the lowest surface energy of 9 endings of 5 low-index faces that aren't polar, each in its smallest cell, at chemical potentials midway between those of the film's equilibria with its two neighbouring solids. In rev-vdW-DF2's tests of this slab with Cl, CO and an adatom, a finer k-mesh than the energies' moved an energy of adsorption by up to 0.03 eV (2.3%), a wider cell (where the site was the same) by 0.04 eV (2.8%), and more held layers by 0.11 eV (7.6%), where the percentages are of those energies' mean size.", "method": "Plane-wave PAW DFT in our DFT code. rev-vdW-DF2 made the structures and vibrations, from starts that learned potentials proposed, and r²SCAN+rVV10, optB88-vdW and RPBE are single points on those structures. optB88-vdW is close kin to rev-vdW-DF2, so their agreement shows little. RPBE has no dispersion, so it binds large fragments too weakly, to the slab and to each other. A star marks what is adsorbed. Energies are electronic, with no zero-point energy unless they say so. PET-MAD ran with D3 dispersion. The slab is Al48Sc16, with its lowest 32 atoms held, in a cell of 1.16 nm² by 22.5 Å, with a dipole correction. Its k-mesh is 2×2 shifted for structures and 3×3 shifted for energies, which are extrapolated from a Gaussian smearing of 0.2 eV. Each energy had a search for lower electronic states. rev-vdW-DF2's also tested for a magnet, and the other methods have spin only where it found one. In a bond or a structure the slab's atoms are marked (s) and the layer's (l), and z is from the slab's highest atom under the layer alone. Atoms count as bonded within 1.22 times the sum of their covalent radii plus 0.1 Å, and hollows of different stacking aren't told apart. Wavenumbers are with the slab held still, so by the reduced mass the stretch of a bond to one of its atoms is too low, by up to about half where that atom is much the lighter. The layer is held still too, so the stretch of a heavy atom's bond to one of its light atoms can be several times too low. The layer's copies are spectators, and whatever the equation names is added to them. Every structure has that same count, which stay whole on the slab but are arranged anew, and its energy is taken against the layer alone, as its own search arranged it, which needn't be the lowest way. What is added can squeeze the spectators into the rest of a small cell, which can cost more than on a wide face at this coverage. Only a metal atom that is added, bare or in a complex, may bond to spectators, and not if one of its ligands is their like. Any other bond to one counts as another species, and so as another step. Whether such a layer would form, or last at a process's temperature, isn't tested here.", "the_layer_alone_in_rev-vdW-DF2": {"copies_by_their_bonds": {"Br to 1 Al and 1 Sc": 10}}, "known_errors": ["Against 9 binding energies of H, O and small molecules on Ru, Rh and Ir, derived from measurements, the mean absolute error was 0.33 eV (29% of the mean size) in rev-vdW-DF2, 0.49 (43%) in r²SCAN+rVV10, 0.33 (29%) in optB88-vdW and 0.29 (25%) in RPBE. In rev-vdW-DF2, all of them were too strong. RPBE's error is mostly that of NH₃ and two alkanes, which it binds too weakly or not at all. In rev-vdW-DF2, 7 differences between them of over 0.2 eV (0.61 on average) were 25% off, and 100% had the right sign. So rev-vdW-DF2 missed our pass mark (0.2 eV and 25%, with differences under 50% off and 85% right in sign). Trends between faces are barely tested. No measured case had a halogen, a precursor or a large ligand, or was on Mo or a compound.", "That check is of clean faces. Among spectators only two values were checked, water's binding among O on Ru and CO's barrier to burning among O on Rh (with 0.44 of a layer, against the measured 0.5), and the mean absolute error was 0.18 eV (20% of the mean size) in rev-vdW-DF2, 0.33 (37%) in r²SCAN+rVV10, 0.18 (21%) in optB88-vdW and 0.27 (30%) in RPBE. These are too few for a pass.", "A lower arrangement may exist. A fragment that is no step's reactant has seldom had such a start.", "Of 161 random states and tops on covered faces, a search twice as long from another seed found one lower by over 0.1 eV for 29 (18%), by 1.12 eV at most, and only a higher one for 25. It found one for 1 of the 2 that had none.", "In 14 random cases with no spin in the narrower cells, VASP's r²SCAN+rVV10 gave the saddles' heights over their two ends within 0.008 eV of this program's on average (1.0% of their mean size), and 0.04 eV at worst."], "search": "The learned potential PET-MAD relaxed 64 starts, and then 32 changes to the lowest. Another learned potential relaxed the lowest again. DFT relaxed 3 of the proposed structures.", "reaction": "Br(g) → Br*", "its_energy_eV": {"covered": {"rev-vdW-DF2": -2.19, "r²SCAN+rVV10": -2.32, "optB88-vdW": -2.12, "RPBE": -1.18, "range": "1.14 eV, 58% of their mean size (0.20 eV without RPBE)", "signs": "agree"}, "clean": {"rev-vdW-DF2": -3.55, "r²SCAN+rVV10": -3.62, "optB88-vdW": -3.55, "RPBE": -3.03}}, "rise_from_the_clean_face_eV": {"rev-vdW-DF2": 1.37, "r²SCAN+rVV10": 1.3, "optB88-vdW": 1.44, "RPBE": 1.85, "range": "0.55 eV, 37% of their mean size (0.14 eV without RPBE)", "signs": "agree"}, "in_rev-vdW-DF2": {"bonded": "Br to 1 Al and 1 Sc", "bonded_on_the_clean_face": "Br to 2 Al and 1 Sc", "bonds_to_the_slab_Å": {"Br1–Al(s)": [2.41], "Br1–Sc(s)": [2.75]}, "bader_charge_e": -0.71, "work_function_eV": {"the_layer_alone": 4.9, "with_it": 4.87}, "wavenumbers_cm-1": "99 146 157", "to_the_nearest_spectators_Å": ["Br1–Br(l) 3.22", "Br1–Br(l) 3.30", "Br1–Br(l) 3.34"], "structure_Å": "Br1 0.00 0.00 1.91; Sc(s) -0.95 -1.67 -0.05; Al(s) 0.45 0.82 -0.31; Br(l) -2.85 -1.48 1.87; Br(l) 0.04 3.30 1.97; Br(l) 2.91 1.63 1.91"}, "run_times": ["a search for a fragment's layers with the learned potential PET-MAD (80 atoms): 1,519 s on 16 vCPUs (AMD EPYC).", "anneals by molecular dynamics, and relaxations with a learned potential, and not DFT (74 atoms): 79 s on one shared H100.", "relaxations with a learned potential, and not DFT, 2 runs (74 to 75 atoms): 1 to 2 s each on one shared H100.", "rev-vdW-DF2 relaxation of a slab in our DFT code, 7 runs (74 to 75 atoms): 36 to 83 s each on 16 vCPUs (AMD EPYC, Intel Xeon).", "rev-vdW-DF2 single point on a slab in our DFT code, with a search for lower electronic states, 3 runs (74 to 75 atoms): 30 to 181 s each on 16 vCPUs (AMD EPYC, Intel Xeon).", "a search for a fragment's poses with the learned potential PET-MAD (65 atoms): 57 s on 16 vCPUs (AMD EPYC).", "a search for a fragment's poses among spectators with the learned potential PET-MAD (75 atoms): 189 s on 16 vCPUs (Intel Xeon).", "r²SCAN+rVV10 single point on a slab in our DFT code, with a search for lower electronic states, 2 runs (74 to 75 atoms): 112 to 140 s each on 16 vCPUs (AMD EPYC, Intel Xeon).", "optB88-vdW single point on a slab in our DFT code, with a search for lower electronic states, 2 runs (74 to 75 atoms): 29 to 40 s each on 16 vCPUs (AMD EPYC).", "RPBE single point on a slab in our DFT code, with a search for lower electronic states, 2 runs (74 to 75 atoms): 13 to 28 s each on 16 vCPUs (AMD EPYC).", "rev-vdW-DF2 force constants of an adsorbate by finite differences in our DFT code (75 atoms): 57 s on 16 vCPUs (Intel Xeon)."]}